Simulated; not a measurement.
{"formula": "Zr2Ta", "space_group": "Cm", "property": "orbital make-up of the electronic states", "method": {"name": "r²SCAN, with Löwdin's projections of the states", "program": "our DFT code", "known_error": "In our tests on 61 crystals, our DFT code and VASP agreed within 0.05 eV on a centre and 1 point on a share nine times in ten, but another choice of orbitals often changes a share by 10 to 60% of itself, and typically moves a centre by 0.1 eV, or by 0.3 for an early metal's d and 0.7 for a metal's p."}, "notes": ["Our DFT code projects the states on free atoms' orbitals, made orthogonal by Löwdin's method, and our own script averages over energy, so counts and shares are approximate.", "A shell's centre is the mean energy of the middle 80% of its filled states, over all its element's atoms, and its marks are the means around their 10% and 90% points. Its count includes its share of the bonds, so a formally empty shell has one too.", "Energies are from the Fermi level, and states are counted down to −17 eV. A shell may have gaps between its marks, so its centre is a mean and needn't be a level. Weight in a distant band can pull a mark far out, and the centre too.", "Densities of states are of both spins, and are converged to about 5%, except beside narrow peaks and in dips. Those at the Fermi level are averaged over about 0.1 eV, so beside a steep edge they take in its tail.", "The rest of the states lies in shells that aren't named, such as most elements' outer s, or in no orbital, as between the atoms. Most metals' empty p shells aren't projected on, so their neighbours' counts and shares take in part of that weight.", "These states are calculated without spin–orbit coupling, which would split Ta 5d."], "structure": {"cell": {"a": 11.021, "b": 3.485, "c": 7.099, "beta": 109.07}, "sites": [["Zr", "2a", 0, 0, 0], ["Zr", "2a", 0.0013, 0, 0.5295], ["Zr", "2a", 0.3084, 0, 0.6932], ["Zr", "2a", 0.6717, 0, 0.3308], ["Ta", "2a", 0.343, 0, 0.1813], ["Ta", "2a", 0.6863, 0, 0.9048]], "relaxed_in": "r²SCAN", "starting_structure": "a calculated one from the Alexandria database"}, "values": {"filled_shells": {"Zr 4d": {"electrons_per_atom": 3.1, "centre_eV": -1.45, "lower_mark_eV": -3.0, "upper_mark_eV": -0.3}, "Ta 5d": {"electrons_per_atom": 4.0, "centre_eV": -1.51, "lower_mark_eV": -3.0, "upper_mark_eV": -0.4}}, "states_at_the_fermi_level_per_eV_per_atom": 1.28, "mean_states_per_eV_per_atom_in_ranges_from_the_fermi_level": {"−1.5 to 0 eV": 1.39, "−0.3 to 0 eV": 1.19, "0 to 0.3 eV": 1.14, "0 to 1.5 eV": 1.02}, "shares_at_the_fermi_level_percent": {"Zr 4d": 59, "Ta 5d": 27, "the rest": 14}, "states_at_the_fermi_level_per_eV_per_atom_of_its_element": {"Zr 4d": 1.13, "Ta 5d": 1.03}}, "ground_state": {"method": "r²SCAN", "program": "our DFT code", "energy_above_hull_meV_per_atom": 137, "magnetic_order": "none"}, "notes_on_the_results": {"notes": ["Within 1.5 eV of the Fermi level the density of states, per eV and atom and averaged over about 0.1 eV, is highest (1.83) at −1.00 eV. It stays above half of that from −1.38 to +0.97 eV. Within 1.5 eV of the Fermi level it is lowest (0.53) at the upper end of that range."]}, "run_times": {"this_property": ["Our DFT code, r²SCAN single point with density of states (6 atoms, 726 k-points, 4,000-point k-mesh for the density of states): 2.4 min on 16 vCPUs (Intel Xeon)."]}}